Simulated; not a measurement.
{"formula": "Na2SrTa2O7", "space_group": "I4/mmm", "property": "Bader charges", "method": {"name": "r²SCAN, with Bader's analysis of the density", "program": "our DFT code", "known_error": "In our tests on over 100 crystals, our DFT code's and VASP's mean charges of an element differed by 0.01 e in the median, and by about 0.3 e at most, in perchlorates, where our DFT code's match a calculation with all the electrons."}, "notes": ["Sites are numbered by element in the order of the structure's list, and are given only where an element's atoms differ by 0.05 e or more.", "A Bader charge is not an oxidation state: in a salt it's usually smaller, and in an alloy it also counts how the atoms share the space.", "Our own script averages the atoms' charges, and gives any maximum of the density on a bond between two like atoms of a non-metal or metalloid to those atoms.", "The values leave out spin–orbit coupling.", "The remaining notes are on the crystal's structure and ground state.", "The gap in r²SCAN is typically 20 to 30% too narrow, by our tests."], "structure": {"cell": {"a": 3.95, "c": 20.48}, "sites": [["Na", "4e", 0, 0, 0.1966], ["Sr", "2a", 0, 0, 0], ["Ta", "4e", 0, 0, 0.3963], ["O", "2b", 0, 0, 0.5], ["O", "4e", 0, 0, 0.3063], ["O", "8g", 0, 0.5, 0.0939]], "relaxed_in": "r²SCAN", "starting_structure": "a calculated one, made by putting other elements into a structure from the Materials Project or the Crystallography Open Database and relaxing it with the learned potential PET-OMat"}, "values": {"mean_charges_e": {"Na": 0.9, "Sr": 1.64, "Ta": 3.0, "O": -1.35}, "charges_of_unlike_sites_e": {"O1": -1.42, "O2": -1.3, "O3": -1.36}, "mean_basin_volumes_Å3": {"Na": 9.4, "Sr": 15.6, "Ta": 8.9, "O": 15.4}}, "ground_state": {"method": "r²SCAN", "program": "our DFT code", "energy_above_hull_meV_per_atom": 16, "magnetic_order": "none"}, "run_times": {"this_property": ["Our DFT code, r²SCAN single point with Bader charges (12 atoms, 256 k-points): 18 s on 4 vCPUs (Intel Xeon)."]}}